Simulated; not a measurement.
{"formula": "Y2CoCu", "space_group": "Amm2", "property": "magnetocrystalline anisotropy and orbital moments", "method": {"name": "r²SCAN with spin–orbit coupling, in the projected form, by second variation, summed by tetrahedra", "program": "dft", "known_error": "On 20 ferromagnetic metals in our tests, given their measured structures and orders, it had the measured easy direction for 16 and the anisotropy constant within a factor of two for 10, but another order can reverse its sign. r²SCAN has no unique form for spins that can tilt. On 60 random magnets with small cells, in the DFT code but with smearing, older PAW data and coarser k-meshes, the spin–orbit part in its multicollinear form, which we trust less, differed from the projected form's by a median of 21%, and had the other sign for 6. In the projected form, second variation came within 10% of self-consistent runs for 56 of the 58 of those that had both."}, "notes": ["The anisotropy is for 0 K, and includes the dipolar energy. We haven't tested the orbital moments against measurements.", "An element's sites are numbered as they come in the structure.", "The remaining notes are on the crystal's structure and ground state.", "r²SCAN puts the magnetic metals Cr, Fe and Co too low in energy beside many of their compounds, so one that has been made can seem unstable, most of all where that element is among its competing phases.", "r²SCAN can give a metal moments that are too large, or that the real one lacks, and can choose the wrong order."], "caution": "The crystal's structure or ground state is in some doubt; see the notes after the results.", "values": {"anisotropy_constant_MJ_per_m3": 0.16, "anisotropy_energy_meV_per_magnetic_atom": 0.085, "easy_axis": "b", "hard_axis": "a", "direction_is_clear_of_the_k_point_error": true, "spin_magnetisation_T": 0.09, "orbital_moments_μB": {"spins along b": {"Y1": -0.009, "Y2": 0.001, "Co": 0.065}, "spins along c": {"Y1": 0.002, "Y2": -0.011, "Co": 0.07}}}, "structure": {"cell": {"a": 4.377, "b": 3.742, "c": 10.253}, "sites": [["Y", "2a", 0, 0, 0], ["Y", "2b", 0.5, 0, 0.2813], ["Co", "2a", 0, 0, 0.7096], ["Cu", "2b", 0.5, 0, 0.5742]], "relaxed_in": "r²SCAN", "starting_structure": "a calculated one from the Alexandria database"}, "ground_state": {"method": "r²SCAN", "program": "dft", "energy_above_hull_meV_per_atom": 54, "magnetic_order": "ferromagnetic", "kind_of_order_is_decided_in_this_method": false}, "notes_on_the_results": {"notes": ["Spin–orbit coupling is added to the collinear state by second variation. In r²SCAN the spin moments within atomic spheres are Y1 −0.13, Y2 −0.12, Co 1.41 μB.", "The easiest direction is b. Spins along c cost 0.085 meV per magnetic atom more, and along a, the hardest, 0.099. The barrier between the first two is K = 0.162 MJ/m³, to within about 0.052 from the k-points and how they are summed.", "In meV per magnetic atom, the energy along c less that along b is made of +0.072 from spin–orbit coupling in second variation with smearing, +0.010 from removing the smearing and +0.003 from the dipolar fields between the atoms (without a sample's shape). Half the change in each element's spin–orbit energy is Y +0.021, Co +0.049, Cu −0.001. That splits what two elements cause together equally between them, and would add up to the first part if second order were exact.", "Orbital moments are means over a site's atoms, projected on orthogonalised (Löwdin) atomic orbitals, in second variation, and positive where parallel to the atom's spin.", "The anisotropy field 2|K|/M would be 4.5 T and the hardness 4.96, but no field, magnetic hardness or energy product is given as a value where μ₀M is under 0.2 T.", "The dipolar part is summed over the spin density of the run without spin–orbit coupling. It leaves out each atom's field on itself, taking an atom to be all the points that lie nearest to it.", "In its projected form, r²SCAN sees the spin density only along the direction that is being tested, so a tilt of the spins away from that direction has no exchange field.", "The finest k-mesh has 14,580 points. The directions' energies are summed on it by tetrahedra, which have no smearing but converge more slowly with the k-mesh. The density, the spin and orbital moments and the elements' shares have a Gaussian smearing of 0.1 eV. The PAW data and the cutoff, of 561 eV, are the defaults of the DFT code.", "The remaining notes are on the crystal's structure and ground state.", "The magnetic order is undecided, since the lowest states are too close to rank with confidence."]}, "run_times": {"this_property": ["r²SCAN single point (4 atoms, 540 k-points, spin-polarised): 26 s on 4 vCPUs (Intel Xeon).", "NumPy and SciPy, dipolar sum over the spin density: 2 s on 4 vCPUs (Intel Xeon).", "r²SCAN single point with force-theorem magnetic anisotropy, continued from the converged state, 2 runs (4 atoms, 540 k-points, spin-polarised): 3.1 min (4,320-point k-mesh for the non-self-consistent bands) and 5.8 min (14,580-point k-mesh for the non-self-consistent bands) on 4 vCPUs (Intel Xeon).", "Together these used 38 vCPU-minutes."]}}